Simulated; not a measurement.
{"formula": "V5Ru6Zn", "space_group": "Immm", "property": "magnetic moments under pressure", "method": {"name": "r²SCAN, from cells of slightly less and more volume with the shape and atoms relaxed, at 0 K", "program": "dft", "known_error": "In our tests of r²SCAN on three strongly magnetic metals, the net moment's fall with pressure was within 12% of the measured one in two of them, but three times too small in YFe₂, and in 29 crystals whose d ln m/d ln V was 1 or more, another meta-GGA found no magnetic order in half, and typically differed by a factor of two in the rest."}, "notes": ["The remaining notes are on the crystal's structure and ground state.", "r²SCAN can give a metal moments that are too large, or that the real one lacks, and can choose the wrong order."], "caution": "Some of these results are doubtful; see the notes after them.", "values": {"log_moment_slope_with_log_volume": 5.68, "hydrostatic_bulk_modulus_GPa": 254}, "structure": {"cell": {"a": 4.231, "b": 5.969, "c": 12.661}, "sites": [["V", "2a", 0, 0, 0], ["V", "4i", 0, 0, 0.3361], ["V", "4j", 0.5, 0, 0.166], ["Ru", "4h", 0, 0.2532, 0.5], ["Ru", "8l", 0, 0.2488, 0.169], ["Zn", "2d", 0.5, 0, 0.5]], "relaxed_in": "r²SCAN", "starting_structure": "a calculated one from the Alexandria database"}, "ground_state": {"method": "r²SCAN", "program": "dft", "energy_above_hull_meV_per_atom": 17, "magnetic_order": "ferromagnetic"}, "notes_on_the_results": {"notes": ["With 2% less and more volume (steps of 0.02 in ln V), and the shape and atoms relaxed, in the same magnetic order, the pressure changes by +5.33 and −4.81 GPa, which is a bulk modulus of 254 GPa. Each 1% of volume changes a by 0.33%, b by 0.34% and c by 0.33%.", "The integral of the spin density's size, which is 0.32 μB per atom, changes by −10.23% when squeezed and by +12.51% when stretched, so d ln m/d ln V is 5.68. The net moment changes by −0.123 and +0.156 μB per formula unit.", "Its elastic constants didn't settle whether the structure is mechanically stable, and these results are for it with its symmetry kept."]}, "run_times": {"this_property": ["r²SCAN relaxation in a fixed cell, 6 runs (12 atoms, 540 k-points, spin-polarised): from 19 s (2 steps) to 38 s (4 steps) on 16 vCPUs (AMD EPYC), summing to 2.8 min."]}}